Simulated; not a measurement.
{"formula": "Mn3Pd4Al", "space_group": "I4/mmm", "property": "orbital make-up of the electronic states", "method": {"name": "r²SCAN, with Löwdin's projections of the states", "program": "our DFT code", "known_error": "In our tests on 61 crystals, our DFT code and VASP agreed within 0.05 eV on a centre and 1 point on a share nine times in ten, but another choice of orbitals often changes a share by 10 to 60% of itself, and typically moves a centre by 0.1 eV, or by 0.3 for an early metal's d and 0.7 for a metal's p."}, "notes": ["Our DFT code projects the states on free atoms' orbitals, made orthogonal by Löwdin's method, and our own script averages over energy, so counts and shares are approximate.", "A shell's centre is the mean energy of the middle 80% of its filled states, over all its element's atoms, and its marks are the means around their 10% and 90% points. Its count includes its share of the bonds, so a formally empty shell has one too.", "Energies are from the Fermi level, and states are counted down to −12 eV, or −17 for Al 3p. A shell may have gaps between its marks, so its centre is a mean and needn't be a level. Weight in a distant band can pull a mark far out, and the centre too.", "Densities of states are of both spins, and are converged to about 5%, except beside narrow peaks and in dips. Those at the Fermi level are averaged over about 0.1 eV, so beside a steep edge they take in its tail.", "The rest of the states lies in shells that aren't named, such as most elements' outer s, or in no orbital, as between the atoms. Most metals' empty p shells aren't projected on, so their neighbours' counts and shares take in part of that weight.", "The remaining notes are on the crystal's structure and ground state.", "r²SCAN can give a metal moments that are too large, or that the real one lacks, and can choose the wrong order.", "r²SCAN's large moments on Mn made several metals' volumes over 5% too large in our tests."], "caution": "The crystal's structure or ground state is in some doubt; see the notes after the results.", "values": {"filled_shells": {"Mn 3d": {"electrons_per_atom": 5.4, "centre_eV": -3.46, "lower_mark_eV": -5.1, "upper_mark_eV": -1.7}, "Pd 4d": {"electrons_per_atom": 9.4, "centre_eV": -3.64, "lower_mark_eV": -5.3, "upper_mark_eV": -1.9}, "Al 3p": {"electrons_per_atom": 2.4, "centre_eV": -3.86, "lower_mark_eV": -6.4, "upper_mark_eV": -0.5}}, "states_at_the_fermi_level_per_eV_per_atom": 0.3, "mean_states_per_eV_per_atom_in_ranges_from_the_fermi_level": {"−1.5 to 0 eV": 0.38, "−0.3 to 0 eV": 0.3, "0 to 0.3 eV": 0.28, "0 to 1.5 eV": 0.57}, "shares_at_the_fermi_level_percent": {"Mn 3d": 30, "Pd 4d": 19, "Al 3p": 18, "the rest": 33}, "states_at_the_fermi_level_per_eV_per_atom_of_its_element": {"Mn 3d": 0.24, "Pd 4d": 0.11, "Al 3p": 0.43}}, "structure": {"cell": {"a": 4.059, "c": 14.254}, "sites": [["Mn", "2a", 0, 0, 0], ["Mn", "4e", 0, 0, 0.2503], ["Pd", "8g", 0, 0.5, 0.1207], ["Al", "2b", 0, 0, 0.5]], "relaxed_in": "r²SCAN", "starting_structure": "a calculated one from the Alexandria database"}, "ground_state": {"method": "r²SCAN", "program": "our DFT code", "energy_above_hull_meV_per_atom": 28, "magnetic_order": "ferrimagnetic", "kind_of_order_is_decided_in_this_method": false}, "notes_on_the_results": {"notes": ["Within 1.5 eV of the Fermi level the density of states, per eV and atom and averaged over about 0.1 eV, is highest (0.95) at +1.40 eV. Within 1.5 eV of the Fermi level it is lowest (0.25) at +0.30 eV.", "The remaining notes are on the crystal's structure and ground state.", "The magnetic order is undecided, since most of the net moment is that of Mn spins, alone or in chains or layers, on which the other spins' couplings largely cancel, and no order was obtained that differs only in that these alternate.", "In its magnetic order, a distortion shifts atoms by up to 0.02 Å, which is averaged out in the structure that is given."]}, "run_times": {"this_property": ["Our DFT code, r²SCAN single point with density of states (8 atoms, 9×9×9 k-mesh, 17×17×17 k-mesh for the density of states, spin-polarised): 60 s on 16 vCPUs (AMD EPYC)."]}}